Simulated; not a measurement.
{"formula": "LaPdAgSi2", "space_group": "I-4m2", "property": "optical response and colour of a metal", "method": {"name": "r²SCAN", "program": "dft", "known_error": "In our tests on 21 metals, its reflectance near 633 nm missed the measured one by 4 percentage points in the median, but by 19 to 28 in copper, TiN and AuAl₂, and in an earlier test by 38 in VN."}, "notes": ["The spectrum is that of independent particles, without local fields or spin–orbit coupling. The free electrons' damping isn't calculated, but taken as 0.1 eV. The transitions between bands are smeared by 0.1 eV, and their lifetimes, which would smooth peaks and dips, are left out.", "A reflectance is a flat surface's at normal incidence, and the colour is that of its mirror reflection in daylight. They and ε are means over polarisations. The film is free-standing and has that mean ε, and the sunlight is AM1.5G. The sphere is far smaller than the wavelength, and a value for a range is a mean over photon energy.", "r²SCAN puts the filled d bands of Ag too high, so any transitions from them begin too low, in a true metal by some tenths of an eV. r²SCAN misplaces the f levels of La, so the transitions from or to them are unreliable.", "The lowest plasmon is taken as the first energy at which ε₁ rises through zero with an ε₂ under 2, or under 5 if that zero is sharp. The strongest peak of energy loss can lie far higher. Over 8 eV ε₁ often grazes zero, so the plasmon can be many eV wide, and another zero could have counted. Its energy hasn't been tested against measurement."], "values": {"unscreened_plasma_energy_of_free_electrons_eV": 5.17, "least_unscreened_plasma_energy_over_polarisations_eV": 4.73, "polarisation_of_plasmon_and_onset": "along c", "lowest_plasmon_eV": 14.1, "interband_onset_eV": null, "reflectance_percent": {"450 nm": 44, "550 nm": 43, "633 nm": 47, "650 nm": 48}, "permittivity_at_633_nm": {"ε1": 0.06, "ε2": 13}, "interband_ε2": {"0.5 eV": 14, "0.75 eV": 28, "1 eV": 22, "1.25 eV": 15, "1.5 eV": 13, "2 eV": 13, "3 eV": 10, "5 eV": 8.3}, "colour_CIELAB": {"L*": 72, "a*": 1, "b*": 0, "C*": 1}, "sunlight_absorbed_by_an_opaque_piece_percent": 46, "daylight_through_a_10_nm_film_percent": 34, "width_of_hyperbolic_range_eV": 0.0, "absorption_of_a_small_sphere_in_water_um2_per_um3": {"400 to 700 nm": 19, "700 to 1350 nm": 8.2}, "mean_interband_ε2_from_800_to_2500_nm": 19}, "structure": {"cell": {"a": 4.301, "c": 10.253}, "sites": [["La", "2a", 0, 0, 0], ["Pd", "2c", 0, 0.5, 0.25], ["Ag", "2d", 0, 0.5, 0.75], ["Si", "4e", 0, 0, 0.3845]], "relaxed_in": "r²SCAN", "starting_structure": "a calculated one from the Open Quantum Materials Database"}, "ground_state": {"method": "r²SCAN", "program": "dft", "energy_above_hull_meV_per_atom": 18, "magnetic_order": "none"}, "notes_on_the_results": {"notes": ["The free electrons' plasma energy is 5.17 eV (4.7 across c and 6.0 along c). The plasmon is given for light polarised along c, where the crystal conducts best. That polarisation's ε₁ first rises through zero at 2.97 eV, but with an ε₂ of 7.9 that is too damped to count as a plasmon. The lowest zero that is sharp, or has little loss, is the plasmon at 14.10 eV.", "Up to 8 eV, the mean ε₂ of the transitions between bands has a local peak of 30 at 0.8 eV. For light polarised along c, the ε₂ of the transitions between bands is already over 1 at 0.3 eV, the lowest energy that is looked at, so no onset is given. A clear window, in which it stays under 1 just above the plasmon, is looked for only where the plasmon lies under 5 eV.", "At 633 nm, by axis, ε is 0.79 + 13i across c and −1.4 + 13i along c. Depending on the polarisation, it reflects 46% across c and 49% along c, a contrast of 3 points.", "The absorption of a small sphere of it in water has no strong, clear peak between 0.5 and 5 eV, but rises to 46 μm² per μm³ by 5 eV. The sphere's plasmon needs ε₁ near −3.5 and a small ε₂.", "From 1.47 eV to 2.97 eV, ε₁ is negative for one polarisation and positive for another, and that is the widest of several such stretches. But to count as hyperbolic it has to be larger in size than ε₂ in both, and no such range is 0.05 eV wide. Within that stretch it comes nearest at 1.69 eV, where ε is 2.0 + 15i across c and −1.6 + 11i along c."]}, "run_times": {"this_property": ["r²SCAN single point with independent-particle optics (5 atoms, 600 k-points, 75 bands, k·p interpolation between the k-points): 45 s on 4 vCPUs (AMD EPYC)."]}}